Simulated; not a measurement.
{"formula": "Ca3HfZr2N6", "space_group": "C2/m", "property": "point defect", "of": {"defect": "C on N's site", "site": ["N", "4i", 0.1744, 0, 0.0638]}, "method": {"name": "DD-RSH-CAM supercell at one k-point, with the atoms held where r²SCAN left them after a search in PBEsol, and corrected for its size", "program": "VASP 6.6.1, with our DFT code for the band gap and the permittivities, and pydefect 0.10.1 for the correction", "known_error": "Four deep acceptors' levels were 0.4 to 1.2 eV deeper than measured."}, "notes": ["Each charge's spin was chosen at a k-point that splits degenerate levels, and in PBEsol unless another came close there, so a higher one may be the true one. Only the nearest neighbours are listed, so longer bonds may be left out."], "caution": "Some of these results are doubtful; see the notes after them.", "values": {"host_band_gap_eV": 1.54, "stable_charges": [3, 1, 0, -1], "transition_levels": [{"charges": "+3/+1", "above_valence_band_eV": 0.36, "below_conduction_band_eV": 1.18}, {"charges": "+1/0", "above_valence_band_eV": 0.47, "below_conduction_band_eV": 1.06}, {"charges": "0/-1", "above_valence_band_eV": 0.68, "below_conduction_band_eV": 0.86}]}, "structure": {"cell": {"a": 14.691, "b": 3.3, "c": 6.767, "beta": 105.31}, "sites": [["Ca", "2a", 0, 0, 0], ["Ca", "4i", 0.3335, 0, 0.6664], ["Hf", "2c", 0, 0, 0.5], ["Zr", "4i", 0.3337, 0, 0.1672], ["N", "4i", 0.1578, 0, 0.6016], ["N", "4i", 0.1744, 0, 0.0638], ["N", "4i", 0.4927, 0, 0.2718]], "relaxed_in": "r²SCAN", "starting_structure": "a calculated one from the Alexandria database"}, "ground_state": {"method": "r²SCAN", "program": "our DFT code", "energy_above_hull_meV_per_atom": 1, "magnetic_order": "none"}, "notes_on_the_results": {"notes": ["Charges from +3 to −1 were calculated, in a supercell of 72 atoms whose images lie 9.9 Å apart. There, at one mean-value k-point, away from Γ, VASP relaxed 18 defect structures with PBEsol, and then, with r²SCAN, the best at each charge that the defect held. A relaxation stops, often at its first step in the second functional, once it is predicted to gain under 4 meV more in the first or 8 meV in the second, and that gain is counted. One that runs out of steps may have up to 50 meV left. The size correction (after Kumagai and Oba) uses a static permittivity of 29 to 93 by axis. Of three sites it is on the one that is lowest at a charge of −1, by 0.04 and 0.06 eV in PBEsol. Its other charges were started only there, and on another site its levels may differ.", "VASP then ran DD-RSH-CAM on six of the defect's structures and on the perfect cell, with the atoms held. Those are the states that were stable in r²SCAN or might become so, and the hybrid hasn't tested any other charge. The valence-band top is the perfect cell's highest level, moved by r²SCAN's step from its k-point to the true top, and the gap of 1.5 eV is DD-RSH-CAM's by our DFT code. These values leave out spin–orbit coupling, which narrows the ground state's gap by 0.02 eV. DD-RSH-CAM's share of exact exchange falls from 100% at short range to 12% at long range, which is the inverse of the crystal's electronic permittivity, and is half way between at 0.3 Å. Where a band edge is made of d levels whose shell isn't full, DD-RSH-CAM's gap can be far too wide: by 1 to 3 eV in the monoxides from MnO to NiO (Liu et al., 2020, J. Phys.: Condens. Matter 32, 015502). In our tests it is 0.7 eV too wide in TiO₂, whose shell is empty, and in LiCoO₂, whose cobalt has no moment, it is 6.5 eV where HSE06 gives 4.2.", "As the Fermi level rises through the gap, the defect's charge goes from +3 to +1, then 0, then −1. (+3/+1) lies 0.36 eV above the valence-band top and 1.18 eV below the conduction-band bottom. It takes more than one electron at once (negative U), and there the charge +2 lies 0.70 eV higher. (+1/0) lies 0.47 eV above the valence-band top and 1.06 eV below the conduction-band bottom. (0/−1) lies 0.68 eV above the valence-band top and 0.86 eV below the conduction-band bottom.", "Counting from the valence-band top, the study from r²SCAN's energies, in HSE06's gap of 1.4 eV, has (+3/+1) at 0.04 eV; (+1/0) at 0.36 eV; (0/−1) at 0.60 eV. That puts (+3/+1) 1.37 eV, (+1/0) 1.05 eV and (0/−1) 0.81 eV below HSE06's conduction-band bottom. Not all of that study's levels are settled.", "At a charge of −1, it has 3 Zr at 2.22 to 2.25 Å and 3 Ca at 2.51 Å, where N had 3 Zr at 2.26 Å and 3 Ca at 2.49 Å. At a charge of 0, with one unpaired electron and 46% of the atoms' spin on one C, it has 3 Zr at 2.26 to 2.31 Å and 3 Ca at 2.52 Å, where N had 3 Zr at 2.26 Å and 3 Ca at 2.49 Å. At a charge of +1, with two unpaired electrons and 47% of the atoms' spin on one C, it has 3 Zr at 2.36 Å and 3 Ca at 2.52 Å, where N had 3 Zr at 2.26 Å and 3 Ca at 2.49 Å. At a charge of +3, it has 1 N at 1.35 Å, 2 Zr at 2.08 Å and 1 Ca at 2.61 Å, where N had 3 Zr at 2.26 Å and 3 Ca at 2.49 Å (of which 2 Ca are now 3.79 Å away and 1 Zr is now 3.28 Å away), and lies 1.5 Å off the site.", "The charge 0 is stable by only 0.11 eV, which is within this method's error, so it may not be stable at all.", "The remaining notes are on the crystal's structure and ground state.", "At its size, the gap in r²SCAN is typically 20 to 40% too narrow, by our tests, and can be under half the real one."]}, "run_times": {"this_property": ["Our DFT code, r²SCAN DFPT permittivity and Born charges with their ground state (12 atoms, 160 k-points, further k-points of its own for the field's response): 66 s on 16 vCPUs (AMD EPYC).", "Our DFT code, RPA@r²SCAN dielectric matrix at one q-point with its ground state (12 atoms, 6 k-points, 660 empty bands, 150 eV screening cutoff): 10 s on 16 vCPUs (Intel Xeon).", "Our DFT code, DD-RSH-CAM single point (12 atoms, 96 k-points): 67 min on 16 vCPUs (Intel Xeon).", "Our DFT code, DD-RSH-CAM's screened stand-in single point with band energies (12 atoms, 96 k-points, bands at 2 k-points): 70 min on 16 vCPUs (Intel Xeon).", "Our DFT code, r²SCAN single point (12 atoms, 64 k-points): 11 s on 4 vCPUs (AMD EPYC).", "Our DFT code, HSE06 single point with band energies (12 atoms, 96 k-points, bands at 2 k-points): 52 min on 16 vCPUs (AMD EPYC).", "Our DFT code, r²SCAN single point with band energies (12 atoms, 135 k-points, bands at 4 k-points): 20 s on 4 vCPUs (Intel Xeon).", "Our DFT code, r²SCAN DFPT Γ-point phonons, permittivity and Born charges with their ground state (12 atoms, 160 k-points, further k-points of its own for the field's response): 89 s on 16 vCPUs (AMD EPYC).", "pydefect, finite-size charge corrections, 30 runs: 2 to 4 s each on 4 vCPUs, summing to 70 s.", "Its runs, timed or not, include those on the perfect crystal, and the semilocal search for the defect's structures."]}}